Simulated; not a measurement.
{"formula": "Rb2NaPaTe4", "space_group": "P2/m", "property": "electric field gradients and quadrupole couplings", "method": {"name": "r²SCAN+rVV10", "program": "dft", "known_error": "In our tests on 74 crystals, 83 quadrupole couplings of various elements lay typically 10% from the measured ones, and within 25% four times in five, though small ones can be far off."}, "notes": ["The gradients are for atoms at rest. Vzz is the tensor's principal value of largest size. A coupling is the size of eQVzz/h, for the isotope's tabulated quadrupole moment Q (Stone, IAEA, INDC(NDS)-0833, 2021). A site's number counts its element's sites in the structure's order. The gradients are calculated with harder PAW data than usual, which can change the gradients at elements other than Pa by about a tenth.", "Spin–orbit coupling is left out, which can move the gradients at and beside Pa and Te. In our tests it moved some heavy elements' by next to nothing, and Bi's in Bi₂Se₃ by over half.", "The remaining notes are on the crystal's structure and ground state.", "Few compounds of Pa have been made, so a missing competing phase is likelier than usual.", "Without spin–orbit coupling, a narrow gap in r²SCAN+rVV10 of a compound of Sb, Te, Hg or Tl can be too wide as well as too narrow.", "With spin–orbit coupling a gap in r²SCAN+rVV10 is usually too narrow, so it needn't be nearer the real one than the gap without."], "caution": "Some of these results are doubtful; see the notes after them.", "structure": {"cell": {"a": 7.904, "b": 4.607, "c": 8.699, "beta": 107.23}, "sites": [["Rb", "1a", 0, 0, 0], ["Rb", "1e", 0.5, 0.5, 0], ["Na", "1f", 0, 0.5, 0.5], ["Pa", "1g", 0.5, 0, 0.5], ["Te", "2m", 0.2601, 0, 0.7005], ["Te", "2n", 0.2829, 0.5, 0.302]], "relaxed_in": "r²SCAN+rVV10", "starting_structure": "a calculated one from the Alexandria database"}, "values": {"sites": {"Rb1": {"Vzz_1e21_V_per_m2": -2.77, "asymmetry": 0.48, "isotope": "87Rb", "quadrupole_coupling_size_MHz": 8.93, "highest_NQR_line_MHz": 4.63}, "Rb2": {"Vzz_1e21_V_per_m2": -3.78, "asymmetry": 0.39, "isotope": "87Rb", "quadrupole_coupling_size_MHz": 12.2, "highest_NQR_line_MHz": 6.25}, "Na": {"Vzz_1e21_V_per_m2": 0.177, "asymmetry": 0.55, "isotope": "23Na", "quadrupole_coupling_size_MHz": 0.446, "highest_NQR_line_MHz": 0.234}, "Pa": {"Vzz_1e21_V_per_m2": -24.2, "asymmetry": 0.61, "Vzz_axis": "towards a neighbouring Te"}, "Te1": {"Vzz_1e21_V_per_m2": 2.1, "asymmetry": 0.83}, "Te2": {"Vzz_1e21_V_per_m2": -10.4, "asymmetry": 0.15}}}, "ground_state": {"method": "r²SCAN+rVV10", "program": "dft", "energy_above_hull_meV_per_atom": 6, "magnetic_order": "none"}, "notes_on_the_results": {"notes": ["Where the asymmetry is near 1, Vzz's sign and axis say little."]}, "run_times": {"this_property": ["r²SCAN+rVV10 single point with electric field gradients (8 atoms, 140 k-points, 800 eV cutoff): 3.0 min on 4 vCPUs (Intel Xeon)."]}}